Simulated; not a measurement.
{"formula": "Cr2SnGeO8", "space_group": "C2/m", "property": "orbital make-up of the electronic states", "method": {"name": "r²SCAN+U (U = 1 eV on Cr), with Löwdin's projections of the states", "program": "our DFT code", "known_error": "In our tests on eleven compounds of Cr to Ni, VASP's U, which acts on other orbitals than our DFT code's, gave the d states 1 to 9 points more of the valence edge, in one made the lowest empty state another band's, and moved the d states' centre up by up to 0.4 eV and the anion's p down by up to 0.6 in the five where those were compared, while another choice of orbitals often changes a share by 10 to 60% of itself."}, "notes": ["Our DFT code projects the states on free atoms' orbitals, made orthogonal by Löwdin's method, and our own script averages over energy, so counts and shares are approximate.", "A shell's centre is the mean energy of the middle 80% of its filled states, over all its element's atoms, and its marks are the means around their 10% and 90% points. Its count includes its share of the bonds, so a formally empty shell has one too.", "What a shell has below the lowest energy that is counted, as in the 2s bands of N, O and F, is left out, so its count can be short.", "Energies are from the valence-band top, and states are counted down to −12 eV, or −17 for Sn 5s and Ge 4s. A shell may have gaps between its marks, so its centre is a mean and needn't be a level. Weight in a distant band can pull a mark far out, and the centre too.", "The U lowers the filled states of the shell that it acts on and raises the empty ones, so these figures depend on its size.", "The shares of the highest filled and the lowest empty state are means over any states that are degenerate with them. Those within 0.3 eV can differ, since a flatter band nearby can outweigh that state.", "The rest of the states lies in shells that aren't named, such as most elements' outer s, or in no orbital, as between the atoms. Most metals' empty p shells aren't projected on, so their neighbours' counts and shares take in part of that weight.", "These states are calculated without spin–orbit coupling, which would split Sn 5p.", "The remaining notes are on the crystal's structure and ground state.", "r²SCAN+U can choose the wrong magnetic order, or give one to a crystal that really has none.", "With a U, an order of the d orbitals can distort a crystal far more than it really does."], "caution": "The crystal's structure or ground state is in some doubt; see the notes after the results.", "values": {"filled_shells": {"Cr 3d": {"electrons_per_atom": 3.9, "centre_eV": -3.24, "lower_mark_eV": -6.0, "upper_mark_eV": -0.7}, "Sn 5s": {"electrons_per_atom": 0.6, "centre_eV": -7.24, "lower_mark_eV": -8.5, "upper_mark_eV": -4.0}, "Sn 5p": {"electrons_per_atom": 0.8, "centre_eV": -4.8, "lower_mark_eV": -6.5, "upper_mark_eV": -2.3}, "Ge 4s": {"electrons_per_atom": 0.6, "centre_eV": -8.5, "lower_mark_eV": -8.8, "upper_mark_eV": -5.8}, "Ge 4p": {"electrons_per_atom": 0.9, "centre_eV": -5.43, "lower_mark_eV": -6.6, "upper_mark_eV": -3.0}, "O 2p": {"electrons_per_atom": 4.9, "centre_eV": -3.43, "lower_mark_eV": -6.5, "upper_mark_eV": -1.2}}, "shares_within_0.3_eV_of_the_valence_band_top_percent": {"O 2p": 56, "Cr 3d": 41, "the rest": 3}, "shares_within_0.3_eV_of_the_conduction_band_bottom_percent": {"Cr 3d": 56, "O 2p": 38, "Sn 5p": 1, "Ge 4p": 1, "the rest": 3}, "shares_of_the_highest_filled_state_percent": {"O 2p": 64, "Cr 3d": 34, "the rest": 2}, "shares_of_the_lowest_empty_state_percent": {"Cr 3d": 64, "O 2p": 30, "Sn 5p": 2, "Ge 4p": 1, "the rest": 3}, "other_spins_edge_below_the_valence_band_top_eV": 0.52, "other_spins_edge_above_the_conduction_band_bottom_eV": 2.03, "top_and_bottom_have_opposite_spins": false}, "structure": {"cell": {"a": 6.426, "b": 6.365, "c": 5.957, "beta": 91.42}, "sites": [["Cr", "4i", 0.4983, 0, 0.7432], ["Sn", "2a", 0, 0, 0], ["Ge", "2c", 0, 0, 0.5], ["O", "4i", 0.3057, 0, 0.5053], ["O", "4i", 0.3175, 0, 0.0054], ["O", "8j", 0.0008, 0.1981, 0.7323]], "relaxed_in": "r²SCAN+U (U = 1 eV on Cr)", "starting_structure": "a calculated one from the Alexandria database"}, "ground_state": {"method": "r²SCAN+U", "program": "our DFT code", "energy_above_hull_meV_per_atom": 65, "magnetic_order": "ferromagnetic"}, "notes_on_the_results": {"notes": ["The remaining notes are on the crystal's structure and ground state.", "The crystal's relaxation began in space group Cmmm with 12 atoms in the primitive cell, and didn't keep that symmetry.", "The gap depends on the magnetic order: on the k-points of the final runs in r²SCAN+U, an order with opposed spins at +4.6 meV per Cr has a gap about 0.3 eV wider than the given order's.", "The electrons with a U may settle in several states, and this is the lowest that a search found in this cell.", "In our tests on oxides of tetravalent or pentavalent Cr, so narrow a gap in r²SCAN with a U was typically a quarter of HSE06's. So it may be several times too narrow, though the only one that we could set against measurement was too wide."]}, "run_times": {"this_property": ["Our DFT code, r²SCAN+U single point with density of states (12 atoms, 245 k-points, 1,440-point k-mesh for the density of states, spin-polarised): 51 s on 16 vCPUs (AMD EPYC)."]}}